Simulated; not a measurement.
{"material": "amorphous Zr₀.₆Ti₀.₄O₂ on monolayer MoS₂", "family": "amorphous insulators on monolayer channels", "design": {"channel": "MoS2", "host": "Zr", "guest": "Ti", "share": 0.4, "nitrogen": 0}, "what": "one periodic stack of amorphous Zr₀.₆Ti₀.₄O₂ and monolayer MoS₂, with two interfaces", "formula": "Mo12Ti15Zr22H8O78S24", "method": "A stack is periodic, with one perfect trigonal prismatic sheet of 12 formula units between the two faces of a film of the insulator. The film was melted and quenched alone by the learned potential PET-MAD, with every mass set to 25 u, and four hydrogens on each face, which extra anions balance (two H₂O in an oxide). Restraints kept it within 21 Å, the anions apart, and each hydrogen on an anion near its face. That potential, with D3's dispersion, laid the sheet on the film and set the stack's height. Then r²SCAN+rVV10 relaxed its atoms for up to about eight steps at Γ, and r²SCAN at one other k-point lined up the sheet and the film's middle by the potentials at their atoms. The insulator's edges are medians over 6 cells of the glass alone, which PET-MAD quenched and r²SCAN relaxed. They are from PBE0 with 1/ε∞ of exact exchange, in one snapshot of PET-MAD's zero-point and 300 K vibrations. The sheet is cut from the 2H crystal, as r²SCAN+rVV10 relaxes that. Its edges are the free sheet's in HSE06, each moved as spin–orbit coupling moves r²SCAN's. The code is our DFT code, but for the crystal, the spin–orbit shifts and the glass's ε∞, which are VASP's.", "check_against_measurements": {"summary": "This method failed its check, against 20 barriers for holes by photoemission on MoS₂ and WS₂ of one or more layers. A change of insulator was 1.31 eV off (root mean square), where 0.5 was allowed and predicting no change gives 1.28. The values were 1.0 eV off, and the worst, one each of TiO₂ and ZnO, 2.5 eV. Three changes of channel on silica were 0.95 eV off, against 0.57. Six conduction edges by internal photoemission were from 0.4 eV too low to 1.4 eV too high. These figures are from before hydrogen was tethered to the anions in the melt. The channel's gap, which the barrier for electrons subtracts, is unchecked, as are the density, the permittivity and the bonds.", "properties": {}}, "caveats": ["The barriers rest on the dipoles of the film's faces, which the potential and the assumed amount of hydrogen set, and the standard errors leave that out. The potential feels no long-range field, and nothing keeps a film unpolarised. So a stack's barriers are for the film's middle, between faces whose own can differ by 2 eV. An insulator that is grown on a sheet may meet it quite differently, and its screening of the sheet's gap isn't included.", "A stack has a gap if r²SCAN gives it over 0.3 eV at its one k-point. The others are averaged in, and the mean is unsound if they are the majority.", "By our own rule, a cell is partly crystallised if its cations' strongest Bragg peak is over half a perfect crystal's. Glassy ones have 0.15 to 0.4 of it, and some lie between.", "The hybrid's gaps of these glasses can miss those of real films by about 2 eV either way. Silica's is 9.9 eV against a measured 8.9 (Afanas'ev and Stesmans, 2000).", "The quick quench leaves defects in some films, such as molecules of water, or silicon with under four anions."], "against_photoemission": "This very pair wasn't compared. In the check's ZrO₂ on monolayer MoS₂, the barrier for holes is 1.51 eV below one group's measured value. In the check's ZrO₂ on multilayer MoS₂, the barrier for holes is 0.23 eV above one group's measured value. Those two groups' measurements conflict by about 1.7 eV, once the calculated change with thickness is allowed for. This design may miss by another amount.", "this_stack": {"electron_barrier_ev": 1.102, "hole_barrier_ev": 1.8, "r2scan_gap_at_one_k_point_ev": 2.114}, "mean_of_all_stacks": {"electron_barrier_ev": 1.187, "hole_barrier_ev": 1.716, "percent_with_a_gap": 100.0}, "partly_crystallised": false, "strongest_bragg_peak_of_the_cations": 0.335, "closest_pair_across_without_hydrogen": {"atoms": "S–O", "angstrom": 2.91}, "hydrogens_on_no_anion": 0, "oxygens_with_two_or_more_hydrogens": 2, "quench_ps": 14.4, "structure_from_learned_potential": {"lattice_angstrom": [[11.0, 0.0, 0.0], [-5.5, 9.526, 0.0], [0.0, 0.0, 24.188]], "sites_fractional": [["Mo", 0.1799, 0.6665, 0.0616], ["S", 0.8455, 0.3338, 0.9963], ["S", 0.8453, 0.3338, 0.1237], ["Mo", 0.345, 0.9994, 0.0611], ["S", 0.0135, 0.667, 0.9983], ["S", 0.0123, 0.666, 0.1257], ["Mo", 0.1795, 0.1666, 0.0606], ["S", 0.8474, 0.8339, 0.9978], ["S", 0.8455, 0.8339, 0.1259], ["Mo", 0.3449, 0.4983, 0.0607], ["S", 0.0127, 0.1662, 0.9963], ["S", 0.0134, 0.1673, 0.1248], ["Mo", 0.5117, 0.8329, 0.0605], ["S", 0.1802, 0.5011, 0.9965], ["S", 0.1791, 0.4992, 0.1252], ["Mo", 0.5118, 0.333, 0.0607], ["S", 0.1788, 0.9992, 0.9968], ["S", 0.1799, 0.0016, 0.1255], ["Mo", 0.6798, 0.6657, 0.0612], ["S", 0.3454, 0.3327, 0.9963], ["S", 0.3455, 0.333, 0.125], ["Mo", 0.8461, 0.0004, 0.0611], ["S", 0.5136, 0.6652, 0.9971], ["S", 0.5116, 0.6662, 0.1249], ["Mo", 0.6781, 0.166, 0.0603], ["S", 0.3446, 0.8331, 0.997], ["S", 0.3462, 0.8337, 0.1254], ["Mo", 0.8449, 0.5001, 0.061], ["S", 0.5109, 0.1659, 0.9964], ["S", 0.5123, 0.1668, 0.1249], ["Mo", 0.0133, 0.8338, 0.062], ["S", 0.6789, 0.4999, 0.9965], ["S", 0.6782, 0.4989, 0.1253], ["Mo", 0.0131, 0.3335, 0.0603], ["S", 0.6791, 0.9992, 0.9964], ["S", 0.6781, 0.9999, 0.1248], ["O", 0.3435, 0.681, 0.5285], ["Zr", 0.558, 0.6822, 0.8574], ["Ti", 0.1535, 0.7533, 0.3408], ["O", 0.4644, 0.7788, 0.8906], ["O", 0.7829, 0.1724, 0.7953], ["O", 0.7161, 0.271, 0.4745], ["O", 0.2648, 0.4193, 0.7248], ["O", 0.5147, 0.404, 0.7073], ["O", 0.1949, 0.6901, 0.7362], ["O", 0.4482, 0.9252, 0.4679], ["Zr", 0.9109, 0.9375, 0.6623], ["O", 0.8401, 0.7262, 0.6704], ["Zr", 0.8032, 0.1603, 0.3122], ["O", 0.3077, 0.8917, 0.3064], ["O", 0.8461, 0.3535, 0.3513], ["Zr", 0.1889, 0.6451, 0.5838], ["Zr", 0.6202, 0.5278, 0.4921], ["O", 0.4857, 0.5943, 0.4642], ["O", 0.2529, 0.3724, 0.5231], ["Zr", 0.5314, 0.5004, 0.6231], ["Ti", 0.8601, 0.6645, 0.5969], ["Zr", 0.6728, 0.3007, 0.3931], ["O", 0.0794, 0.3125, 0.4496], ["O", 0.8148, 0.5436, 0.5266], ["Zr", 0.4591, 0.9611, 0.3662], ["O", 0.6033, 0.1309, 0.3197], ["O", 0.7877, 0.7265, 0.4678], ["Zr", 0.7497, 0.545, 0.7231], ["O", 0.2237, 0.811, 0.826], ["Zr", 0.0596, 0.1319, 0.4103], ["Ti", 0.0743, 0.6519, 0.7967], ["Ti", 0.0984, 0.0943, 0.7823], ["O", 0.5091, 0.8063, 0.3841], ["O", 0.2631, 0.5678, 0.4269], ["O", 0.5466, 0.0107, 0.5767], ["O", 0.1283, 0.582, 0.3305], ["O", 0.4356, 0.344, 0.4532], ["O", 0.9897, 0.2317, 0.3546], ["O", 0.503, 0.0071, 0.8029], ["Zr", 0.2796, 0.2127, 0.558], ["O", 0.3696, 0.0999, 0.528], ["O", 0.2343, 0.0516, 0.6181], ["O", 0.9274, 0.6721, 0.7721], ["Ti", 0.426, 0.7338, 0.4637], ["O", 0.0814, 0.1032, 0.5046], ["Ti", 0.3534, 0.9815, 0.5951], ["O", 0.9492, 0.9314, 0.747], ["Ti", 0.9112, 0.6655, 0.4354], ["Ti", 0.3032, 0.433, 0.4505], ["O", 0.1127, 0.1354, 0.6945], ["O", 0.4613, 0.1247, 0.4097], ["O", 0.9448, 0.8587, 0.5811], ["O", 0.0042, 0.6325, 0.6054], ["O", 0.7113, 0.8633, 0.8106], ["O", 0.2099, 0.0689, 0.4149], ["Ti", 0.9509, 0.3042, 0.7744], ["Ti", 0.3313, 0.8851, 0.7623], ["O", 0.7094, 0.4824, 0.6363], ["O", 0.9806, 0.7347, 0.3648], ["Zr", 0.4246, 0.4363, 0.7818], ["Ti", 0.8625, 0.4101, 0.5201], ["O", 0.3458, 0.8131, 0.6322], ["Zr", 0.0465, 0.435, 0.3893], ["O", 0.4444, 0.4718, 0.8614], ["Zr", 0.5851, 0.8928, 0.6379], ["O", 0.6716, 0.648, 0.5667], ["Ti", 0.134, 0.319, 0.6661], ["Zr", 0.6956, 0.2659, 0.6542], ["Zr", 0.3384, 0.6305, 0.707], ["O", 0.9737, 0.292, 0.6984], ["O", 0.7799, 0.3817, 0.7237], ["O", 0.0651, 0.2109, 0.5991], ["O", 0.2526, 0.8144, 0.4048], ["O", 0.4974, 0.6658, 0.6514], ["O", 0.7625, 0.9593, 0.327], ["O", 0.6534, 0.5874, 0.7842], ["O", 0.9803, 0.6981, 0.8748], ["O", 0.0235, 0.4737, 0.8118], ["Zr", 0.6667, 0.9823, 0.7628], ["Zr", 0.8684, 0.8044, 0.8199], ["O", 0.493, 0.3845, 0.554], ["O", 0.9628, 0.5143, 0.4443], ["O", 0.7116, 0.4894, 0.4215], ["O", 0.6907, 0.0762, 0.4077], ["O", 0.048, 0.2215, 0.7997], ["O", 0.1988, 0.5122, 0.6408], ["Ti", 0.3712, 0.237, 0.3938], ["O", 0.7449, 0.7203, 0.8863], ["O", 0.8548, 0.1234, 0.5142], ["O", 0.665, 0.0825, 0.682], ["O", 0.4866, 0.1724, 0.6455], ["O", 0.0452, 0.9792, 0.8425], ["Zr", 0.3318, 0.1824, 0.691], ["O", 0.859, 0.2021, 0.2364], ["O", 0.877, 0.9678, 0.4308], ["O", 0.0501, 0.8057, 0.4729], ["Zr", 0.258, 0.9403, 0.4707], ["O", 0.2821, 0.9898, 0.7257], ["O", 0.3007, 0.2139, 0.7756], ["O", 0.4322, 0.6276, 0.7809], ["O", 0.6421, 0.8728, 0.4843], ["Ti", 0.7021, 0.9185, 0.3986], ["O", 0.2318, 0.8431, 0.5476], ["O", 0.7614, 0.9332, 0.5946], ["O", 0.0417, 0.4378, 0.5402], ["O", 0.323, 0.3265, 0.632], ["O", 0.2591, 0.318, 0.3829], ["O", 0.5196, 0.324, 0.3387], ["O", 0.7342, 0.9065, 0.6974], ["O", 0.4703, 0.8498, 0.725], ["O", 0.7794, 0.2927, 0.5786], ["Ti", 0.0399, 0.2632, 0.5297], ["Zr", 0.8467, 0.9099, 0.5184], ["Zr", 0.6466, 0.0664, 0.5034], ["O", 0.0201, 0.9955, 0.333], ["H", 0.0053, 0.9036, 0.3453], ["H", 0.8825, 0.2635, 0.2052], ["H", 0.9265, 0.975, 0.3201], ["H", 0.514, 0.266, 0.3075], ["H", 0.8992, 0.6419, 0.8981], ["H", 0.5177, 0.0657, 0.8344], ["H", 0.0539, 0.7656, 0.8986], ["H", 0.3857, 0.7854, 0.8768]]}, "structure_after_r2scan": {"lattice_angstrom": [[11.0, 0.0, 0.0], [-5.5, 9.526, 0.0], [0.0, 0.0, 24.188]], "sites_fractional": [["Mo", 0.252, 0.7103, 0.0598], ["S", 0.9177, 0.377, 0.9945], ["S", 0.9178, 0.3767, 0.123], ["Mo", 0.4173, 0.0437, 0.0602], ["S", 0.0862, 0.7115, 0.9958], ["S", 0.0844, 0.7102, 0.1242], ["Mo", 0.2507, 0.2101, 0.0595], ["S", 0.9185, 0.8767, 0.9944], ["S", 0.9167, 0.8771, 0.1238], ["Mo", 0.4171, 0.5426, 0.0592], ["S", 0.0848, 0.2103, 0.9943], ["S", 0.0832, 0.2096, 0.1236], ["Mo", 0.5834, 0.8765, 0.0587], ["S", 0.2512, 0.5439, 0.9946], ["S", 0.2511, 0.5426, 0.124], ["Mo", 0.5844, 0.3767, 0.0593], ["S", 0.2511, 0.0436, 0.9951], ["S", 0.2505, 0.0441, 0.1246], ["Mo", 0.7512, 0.7101, 0.0588], ["S", 0.4173, 0.3758, 0.9948], ["S", 0.4178, 0.3767, 0.1239], ["Mo", 0.9172, 0.0431, 0.0587], ["S", 0.5834, 0.7089, 0.9948], ["S", 0.5843, 0.7101, 0.1233], ["Mo", 0.7505, 0.2094, 0.0589], ["S", 0.4164, 0.8785, 0.9954], ["S", 0.4184, 0.8768, 0.1244], ["Mo", 0.9176, 0.5437, 0.0593], ["S", 0.5831, 0.2092, 0.9949], ["S", 0.5855, 0.2108, 0.1242], ["Mo", 0.0845, 0.8777, 0.0599], ["S", 0.7512, 0.5431, 0.9945], ["S", 0.7511, 0.544, 0.1237], ["Mo", 0.0847, 0.3768, 0.059], ["S", 0.7503, 0.043, 0.9939], ["S", 0.75, 0.0419, 0.1229], ["O", 0.3177, 0.6656, 0.5284], ["Zr", 0.543, 0.671, 0.858], ["Ti", 0.1311, 0.7378, 0.3405], ["O", 0.4439, 0.761, 0.8916], ["O", 0.7684, 0.1644, 0.7969], ["O", 0.6983, 0.2557, 0.4748], ["O", 0.2442, 0.408, 0.7256], ["O", 0.4966, 0.399, 0.7059], ["O", 0.1742, 0.6802, 0.7365], ["O", 0.4247, 0.9096, 0.4682], ["Zr", 0.8899, 0.93, 0.6621], ["O", 0.8206, 0.7195, 0.6698], ["Zr", 0.7848, 0.149, 0.3114], ["O", 0.2867, 0.876, 0.3065], ["O", 0.8242, 0.3372, 0.3518], ["Zr", 0.1684, 0.6331, 0.5844], ["Zr", 0.5954, 0.5095, 0.49], ["O", 0.4607, 0.5772, 0.4639], ["O", 0.233, 0.3703, 0.5265], ["Zr", 0.5099, 0.4941, 0.6233], ["Ti", 0.8397, 0.6536, 0.5964], ["Zr", 0.6489, 0.2787, 0.3932], ["O", 0.0527, 0.2972, 0.451], ["O", 0.7926, 0.5328, 0.5258], ["Zr", 0.4356, 0.9441, 0.3667], ["O", 0.5831, 0.1153, 0.3215], ["O", 0.7576, 0.7058, 0.4627], ["Zr", 0.7305, 0.5391, 0.7224], ["O", 0.2045, 0.799, 0.8266], ["Zr", 0.0362, 0.1154, 0.412], ["Ti", 0.0541, 0.6401, 0.7976], ["Ti", 0.084, 0.0803, 0.7817], ["O", 0.4873, 0.7914, 0.3847], ["O", 0.2386, 0.5526, 0.4269], ["O", 0.5251, 0.9982, 0.5778], ["O", 0.1063, 0.567, 0.3308], ["O", 0.4012, 0.3206, 0.4586], ["O", 0.9679, 0.2165, 0.3554], ["O", 0.483, 0.0003, 0.8031], ["Zr", 0.2669, 0.207, 0.555], ["O", 0.3536, 0.0874, 0.5274], ["O", 0.2167, 0.0454, 0.6162], ["O", 0.9093, 0.6623, 0.7716], ["Ti", 0.4013, 0.7177, 0.4634], ["O", 0.0846, 0.1107, 0.5028], ["Ti", 0.3324, 0.9711, 0.5942], ["O", 0.9298, 0.9221, 0.7468], ["Ti", 0.8882, 0.6504, 0.4349], ["Ti", 0.2764, 0.4164, 0.453], ["O", 0.0952, 0.1247, 0.6944], ["O", 0.4373, 0.1077, 0.4113], ["O", 0.9228, 0.8475, 0.5801], ["O", 0.982, 0.6191, 0.6043], ["O", 0.6938, 0.8546, 0.8115], ["O", 0.1872, 0.0514, 0.4132], ["Ti", 0.9402, 0.2911, 0.7777], ["Ti", 0.31, 0.8752, 0.7628], ["O", 0.6894, 0.4775, 0.6352], ["O", 0.9587, 0.7195, 0.3644], ["Zr", 0.4072, 0.4271, 0.7816], ["Ti", 0.8417, 0.3987, 0.5206], ["O", 0.3237, 0.8013, 0.6329], ["Zr", 0.0247, 0.4202, 0.39], ["O", 0.4296, 0.461, 0.8611], ["Zr", 0.5617, 0.8838, 0.6405], ["O", 0.6555, 0.6465, 0.563], ["Ti", 0.1143, 0.309, 0.6666], ["Zr", 0.6748, 0.256, 0.6547], ["Zr", 0.3171, 0.6196, 0.7085], ["O", 0.9552, 0.2798, 0.7017], ["O", 0.7572, 0.375, 0.7227], ["O", 0.0371, 0.1963, 0.6012], ["O", 0.2299, 0.7992, 0.4049], ["O", 0.476, 0.6561, 0.652], ["O", 0.7403, 0.947, 0.328], ["O", 0.6363, 0.5817, 0.7844], ["O", 0.9579, 0.675, 0.8756], ["O", 0.0096, 0.4633, 0.8126], ["Zr", 0.6477, 0.9748, 0.7649], ["Zr", 0.8511, 0.7942, 0.82], ["O", 0.4788, 0.377, 0.5553], ["O", 0.9408, 0.5018, 0.4442], ["O", 0.6826, 0.4653, 0.4215], ["O", 0.6676, 0.0597, 0.4099], ["O", 0.0355, 0.2073, 0.8027], ["O", 0.1765, 0.5007, 0.6423], ["Ti", 0.3475, 0.2211, 0.3956], ["O", 0.7312, 0.711, 0.8863], ["O", 0.831, 0.1004, 0.5173], ["O", 0.6427, 0.0745, 0.6844], ["O", 0.4658, 0.1614, 0.646], ["O", 0.0339, 0.9632, 0.8409], ["Zr", 0.3123, 0.1741, 0.6896], ["O", 0.8445, 0.2017, 0.2364], ["O", 0.8528, 0.9539, 0.4355], ["O", 0.0256, 0.792, 0.4719], ["Zr", 0.2355, 0.9256, 0.4708], ["O", 0.2578, 0.9781, 0.7262], ["O", 0.2862, 0.2057, 0.7743], ["O", 0.4119, 0.6164, 0.7817], ["O", 0.6112, 0.8518, 0.4856], ["Ti", 0.6814, 0.9039, 0.399], ["O", 0.2086, 0.8305, 0.5477], ["O", 0.7321, 0.9138, 0.5968], ["O", 0.0176, 0.4221, 0.5407], ["O", 0.303, 0.3191, 0.6312], ["O", 0.2349, 0.3012, 0.3855], ["O", 0.4932, 0.3054, 0.34], ["O", 0.7157, 0.9018, 0.6992], ["O", 0.4494, 0.8384, 0.7264], ["O", 0.7549, 0.2802, 0.5785], ["Ti", 0.0164, 0.2451, 0.531], ["Zr", 0.7981, 0.8711, 0.5207], ["Zr", 0.6257, 0.0524, 0.5044], ["O", 0.995, 0.9775, 0.3353], ["H", 0.9822, 0.8851, 0.3463], ["H", 0.8845, 0.2716, 0.2077], ["H", 0.903, 0.9565, 0.3207], ["H", 0.4887, 0.2513, 0.3076], ["H", 0.8739, 0.6149, 0.8972], ["H", 0.4962, 0.0635, 0.8329], ["H", 0.0301, 0.7368, 0.9014], ["H", 0.3645, 0.7698, 0.8804]]}, "definitions": "The barrier for holes is the channel's valence edge less the insulator's, and that for electrons is the insulator's conduction edge less the channel's. By our own rule, the glass's valence edge passes over one filled level for every 20 anions, which in oxides usually puts it 0.2 to 0.7 eV under the highest, and with nitrogen can put it further. Its conduction edge passes over up to as many empty levels that are spread over fewer than ten atoms.", "run_times": ["r²SCAN and HSE06 on the channel in our DFT code, 2 runs (3 to 12 atoms): 8 to 30 s each on 16 vCPUs (AMD EPYC, Intel Xeon).", "melt, quench and vibrations of the glass with PET-MAD, 6 runs (105 atoms): 2,204 to 2,506 s each on 4 vCPUs (AMD EPYC).", "r²SCAN relaxation of the glass in our DFT code, 6 runs (105 atoms): 229 to 558 s each on 16 vCPUs (AMD EPYC).", "levels of the glass in our DFT code, once with HSE06 and twice with dielectric-dependent PBE0, 6 runs (105 atoms): 241 to 384 s each on 16 vCPUs (AMD EPYC).", "melt and quench of the film with PET-MAD, 16 runs (123 atoms): 2,010 to 2,421 s each on 4 vCPUs (AMD EPYC).", "relaxation of the sheet on the film with PET-MAD and D3, 16 runs (159 atoms): 351 to 677 s each on 4 vCPUs (AMD EPYC, Intel Xeon).", "r²SCAN+rVV10 relaxation of the stack in our DFT code, 16 runs (159 atoms): 66 to 162 s each on 16 vCPUs (AMD EPYC, Intel Xeon)."]}